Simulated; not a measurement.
{"formula": "Co2O3", "space_group": "Pbcn", "property": "relaxed structure and formation energy", "method": {"name": "r²SCAN+U (U = 2.3 eV on Co)", "program": "dft", "known_error": "On oxides and halides with a U in our tests, it missed measured formation enthalpies by 0.03 eV per atom and volumes by 1% on average. Its competing phases and elements may have used any of our builds. Put on one zero, their energies agreed within 0.13 meV per atom in nine of ten, but about one magnetic run in fifty ended in another state."}, "notes": ["A learned potential took the relaxation's first steps, and DFT finished it. No distortion of lower symmetry was looked for, except any that an order of spins or orbitals brings, so the crystal may be unstable against one.", "The hull is built from a list of measured and predicted phases of these elements, in the same method. Most of those were relaxed by a learned potential and then loosely by DFT, which in a few left the potential's cell as it was.", "The energies of the metals with a U, and of O₂, F₂ and Cl₂, each have a shift that is fitted to measured formation enthalpies.", "A label such as O1 counts that element's sites, in the structure's order.", "The formation energy is relative to Co's fitted energy and O₂'s fitted energy.", "In a compound of low-spin Fe, Co or Ni without moments, the gap in r²SCAN+U can be too wide as well as too narrow."], "structure": {"cell": {"a": 6.856, "b": 4.806, "c": 4.99}, "sites": [["Co", "8d", 0.1032, 0.2493, 0.035], ["O", "4c", 0, 0.5536, 0.25], ["O", "8d", 0.1513, 0.1079, 0.3927]], "relaxed_in": "r²SCAN+U (U = 2.3 eV on Co)", "before_relaxation": {"source": "a guess, made by putting other elements into another crystal's structure, and relaxing or resizing it with learned potentials", "space_group": "Pbcn", "cell": {"a": 6.832, "b": 4.793, "c": 4.981}, "sites": [["Co", "8d", 0.1054, 0.2492, 0.0334], ["O", "4c", 0, 0.5529, 0.25], ["O", "8d", 0.1509, 0.1085, 0.3922]]}}, "values": {"formation_energy_eV_per_atom": -1.128, "energy_above_hull_meV_per_atom": 93, "band_gap_eV": 2.29, "gap_is_direct": false, "least_direct_gap_eV": 2.3, "density_g_per_cm3": 6.7, "volume_Å3_per_atom": 8.22, "magnetic_order": "none", "dimensions_of_bonding": 3, "is_polar": false, "nearest_neighbours_Å": {"Co–O": 1.85}, "neighbours": {"Co": "6 O at 1.85 to 1.95 Å [CoO₆ octahedron, angles 79 to 108°]", "O1": "4 Co (2 at 1.85 and 2 at 1.95 Å)", "O2": "4 Co at 1.89 to 1.95 Å"}, "shortest_distances_of_other_pairs_Å": {"Co–Co": 2.57}, "lowest_mixture_of_other_formulas": [{"formula": "Co3O4", "space_group": "Fd-3m", "share_of_atoms": 0.933, "formation_energy_eV_per_atom": -1.309, "structure_is_from": "the Materials Project"}, {"formula": "O2", "share_of_atoms": 0.067}], "energy_above_that_mixture_meV_per_atom": 93}, "measured": ["Measured on Co2O3 (phase not stated): band gap 1.8 eV (approximate value).", "Measured on Co2O3 (phase not stated): density 5.18 g/cm³ (given as specific gravity).", "Measured on Co2O3 (hexagonal): density 5.18 g/cm³."], "notes_on_the_results": {"notes": ["Through its 6 O, Co shares a face with 1 Co, edges with 2 Co, and corners with 11 Co (Co–O–Co 109 to 132°).", "Another structure of this formula, one built by analogy with a form of Fe₂O₃, in space group R-3c, lies 49 meV per atom below the crystal. That structure has a formation energy of −1.177 eV per atom and 8.5 Å³ per atom, and is listed with 10 atoms in its primitive cell. On its own mesh of k-points, that structure's gap is 2.3 eV in r²SCAN+U.", "The relaxed crystal is itself among the listed phases, one built by analogy with a form of Rh₂O₃.", "This is the lowest state found from six collinear starts. With the two compared states relaxed and with the full k-points, this state lies 444 meV per Co below parallel spins. Of the final runs with clear moments, the lowest is antiferromagnetic, with moments of up to 2.9 μB, and lies 215 meV per Co above the ground state.", "Occupations of the d shells' natural orbitals, out of 1 for each spin, with U = 2.3 eV on Co: Co, 0.99 × 2, 0.98, 0.35, 0.33 in both spins.", "A run that starts from free atoms' orbitals, with high parallel spins, ends instead in a metal with moments of 1.9 μB. That lies 247 meV per atom above the lowest state that a search of the orbitals finds, with both on a starting guess that a learned potential had relaxed and DFT hadn't.", "The band gap is indirect, from a point near k = (0, 0.17, 0) to Γ. At their nearest, the two edges' k-points lie 0.22 Å⁻¹ apart. The least direct gap lies at a point near k = (0, 0.14, 0). Here k is in the reciprocal axes of the conventional cell."]}, "run_times": {"relaxation_and_ground_state": ["The learned potential PET-OMat, first guess at the structure, which DFT may not use (20 atoms): 16 s on 4 vCPUs (AMD EPYC).", "r²SCAN+U single point, 16 runs (20 atoms): from 8 s (36 k-points, light settings) to 55 s (96 k-points, spin-polarised, light settings) on 4 vCPUs (AMD EPYC), summing to 9.0 min.", "r²SCAN+U single point, 4 runs (20 atoms, spin-polarised): from 12 s (96 k-points, light settings) to 25 s (200 k-points) on 16 vCPUs (AMD EPYC), summing to 71 s.", "r²SCAN+U search for the lowest filling of the orbitals, 2 runs (20 atoms, spin-polarised, light settings): 9.5 min (3×3×3 k-mesh) and 13 min (18 k-points) on 4 vCPUs (AMD EPYC).", "r²SCAN+U relaxation, 3 runs (20 atoms): from 11 s (72 k-points, 6 steps) to 35 s (96 k-points, spin-polarised, 8 steps) on 16 vCPUs (AMD EPYC), summing to 74 s.", "r²SCAN+U single point with band energies, 2 runs (20 atoms, 240 k-points): 9 s (bands at 24 k-points) and 10 s (bands at 93 k-points) on 16 vCPUs (AMD EPYC).", "r²SCAN+U single point with band energies (20 atoms, 240 k-points, bands at 7 k-points): 27 s on 4 vCPUs (AMD EPYC).", "Together these used 2.9 vCPU-hours."]}}